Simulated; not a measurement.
{"formula": "La3ZnGaSe7", "space_group": "P6_3", "property": "point defect", "of": {"defect": "Si on Ga's site"}, "method": {"name": "HSE06 supercell at one k-point, with the atoms held where r²SCAN+rVV10 left them after a search in PBEsol, and corrected for its size", "program": "VASP 6.6.1, with our DFT code for the band gap and the permittivities, and pydefect 0.10.1 for the correction"}, "notes": ["Charges from +1 to −1 were calculated, in a supercell of 48 atoms whose images lie 10.6 Å apart. There, at one mean-value k-point, away from Γ, VASP relaxed eleven defect structures with PBEsol, and then, with r²SCAN+rVV10, the best at each charge that the defect held. A relaxation stops, often at its first step in the second functional, once it is predicted to gain under 4 meV more in the first or 8 meV in the second, and that gain is counted. One that runs out of steps may have up to 50 meV left. The size correction (after Kumagai and Oba) uses a static permittivity of 15.5 to 16.6 by axis.", "Only the nearest neighbours are listed, so longer bonds may be left out.", "The remaining notes are on the crystal's structure and ground state.", "The gap in r²SCAN+rVV10 is typically 20 to 30% too narrow, by our tests."], "caution": "Some of these results are doubtful; see the notes after them.", "values": {"host_band_gap_eV": 2.45, "stable_charges": [1, 0], "further_charges_may_be_stable": true, "transition_levels": [{"charges": "+1/0", "above_valence_band_eV": 2.42, "below_conduction_band_eV": 0.03, "kind": "shallow donor"}]}, "structure": {"cell": {"a": 10.616, "c": 6.366}, "sites": [["La", "6c", 0.1458, 0.3744, 0], ["Zn", "2a", 0, 0, 0.4359], ["Ga", "2b", "1/3", "2/3", 0.5872], ["Se", "2b", "1/3", "2/3", 0.2146], ["Se", "6c", 0.0934, 0.5736, 0.7328], ["Se", "6c", 0.1007, 0.2547, 0.4677]], "relaxed_in": "r²SCAN+rVV10", "starting_structure": "a guess, made by putting other elements into another crystal's structure, and relaxing or resizing it with learned potentials"}, "ground_state": {"method": "r²SCAN+rVV10", "program": "our DFT code", "energy_above_hull_meV_per_atom": 0, "magnetic_order": "none"}, "notes_on_the_results": {"notes": ["VASP then ran HSE06 on four of the defect's structures and on the perfect cell, with the atoms held. Those are the states that were stable in r²SCAN or might become so, and the hybrid hasn't tested any other charge. The valence-band top is the perfect cell's highest level, moved by r²SCAN's step from its k-point to the true top, and the gap of 2.5 eV is HSE06's by our DFT code.", "The study in r²SCAN has these doubts. At a charge of −1, but for the move of the conduction-band bottom to HSE06's, electrons are bound hardly more deeply than in the perfect crystal, if at all, and may lie on the host. So that charge isn't counted. Whether a charge more negative than +1 is stable isn't known, since that turns on an energy that this method can't give. The hybrid ran only on its structures, so a level beside a charge of −1 isn't settled here either.", "As the Fermi level rises through the gap, the defect's charge goes from +1 to 0. (+1/0) is shallow: no deeper state of its electron was found, and a hydrogen-like model with a calculated band mass of 0.56 free-electron masses binds it by roughly 0.03 eV. No negative state was found to be stable in the gap (though −1 misses by only 0.01 eV).", "Counting from the valence-band top, the study from r²SCAN+rVV10's energies, in the same gap, has (+1/−1) at 2.29 eV. Not all of that study's levels are settled.", "At a charge of +1, it has 4 Se at 2.28 Å, where Ga had 4 Se at 2.37 to 2.41 Å.", "Much of the conduction-band bottom lies on La, whose 4f levels r²SCAN+rVV10 misplaces, so the defect's levels are less sure than usual.", "These further numbers aren't settled. Another state at a charge of 0 isn't counted, since a carrier has a wide orbital, which in so small a cell gains too much by exchange with itself. If it is counted, then by HSE06's own states, at +1, 0 and −1, (+1/0) lies 0.04 eV below the conduction-band bottom. The energy of so spread an electron depends on the cell. At its one k-point, the perfect crystal's lowest empty level lies 0.28 eV above the conduction-band bottom, and the electron gains up to 0.11 eV by exchange with itself.", "A shallow level's depth isn't the hybrid's own, since the model takes its mass and permittivity from the study in r²SCAN. HSE06 often makes so wide a gap too narrow, by a few tenths of an eV or, in the widest, by over 2 eV, so levels may lie further from one edge or both than is given, and one just inside the true gap may be missed."], "on_the_method": {"known_error": "Twenty donors' levels were 0.13 eV from measured ones on average, but the eight deeper than 0.1 eV were 0.3 off and the worst 1.2."}}, "run_times": {"this_property": ["Our DFT code, r²SCAN single point (24 atoms, 36 k-points): 31 s on 4 vCPUs (AMD EPYC).", "Our DFT code, r²SCAN single point (24 atoms, 96 k-points): 16 s on 16 vCPUs (AMD EPYC).", "Our DFT code, r²SCAN single point with band energies, 2 runs (24 atoms, 36 k-points): 29 s (bands at 37 k-points) and 53 s (bands at 55 k-points) on 16 vCPUs (AMD EPYC).", "Our DFT code, r²SCAN single point with band energies, 2 runs (24 atoms): 40 s (36 k-points, bands at 6 k-points) and 63 s (45 k-points, bands at 4 k-points) on 4 vCPUs.", "Our DFT code, HSE06 single point with band energies (24 atoms, 36 k-points, bands at 3 k-points): 8.3 min on 32 vCPUs (Intel Xeon).", "Our DFT code, r²SCAN DFPT Γ-point phonons, permittivity and Born charges with their ground state (24 atoms, 45 k-points, further k-points of its own for the field's response): 7.8 min on 16 vCPUs (Intel Xeon).", "pydefect, finite-size charge corrections, 18 runs: 2 to 3 s each on 4 vCPUs (AMD EPYC), summing to 44 s.", "Its runs, timed or not, include those on the perfect crystal, and the semilocal search for the defect's structures."]}}